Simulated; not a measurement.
{"formula": "Co6InAs4", "space_group": "P-6m2", "property": "Bader charges", "method": {"name": "r²SCAN, with Bader's analysis of the density", "program": "our DFT code", "known_error": "In our tests on over 100 crystals, our DFT code's and VASP's mean charges of an element differed by 0.01 e in the median, and by about 0.3 e at most, in perchlorates, where our DFT code's match a calculation with all the electrons."}, "notes": ["Sites are numbered by element in the order of the structure's list, and are given only where an element's atoms differ by 0.05 e or more.", "A Bader charge is not an oxidation state: in a salt it's usually smaller, and in an alloy it also counts how the atoms share the space.", "Our own script averages the atoms' charges, and gives any maximum of the density on a bond between two like atoms of a non-metal or metalloid to those atoms.", "Electrons between the atoms, as in an electride, count as an atom's unless the density has a maximum there.", "The remaining notes are on the crystal's structure and ground state.", "r²SCAN puts the magnetic metals Cr, Fe and Co too low in energy beside many of their compounds, so one that has been made can seem unstable, most of all where that element is among its competing phases.", "r²SCAN can give a metal moments that are too large, or that the real one lacks, and can choose the wrong order."], "caution": "The crystal's structure or ground state is in some doubt; see the notes after the results.", "values": {"mean_charges_e": {"Co": 0.17, "In": 0.83, "As": -0.46}, "charges_of_unlike_sites_e": {"Co1": 0.26, "Co2": 0.07, "As1": -0.48, "As2": -0.45}, "mean_basin_volumes_Å3": {"Co": 11.1, "In": 15.9, "As": 15.6}}, "structure": {"cell": {"a": 6.93, "c": 3.491}, "sites": [["Co", "3j", 0.5342, 0.4658, 0], ["Co", "3k", 0.1969, 0.8031, 0.5], ["In", "1a", 0, 0, 0], ["As", "1c", "1/3", "2/3", 0], ["As", "3k", 0.8113, 0.1887, 0.5]], "relaxed_in": "r²SCAN", "starting_structure": "a calculated one from the Alexandria database"}, "ground_state": {"method": "r²SCAN", "program": "our DFT code", "energy_above_hull_meV_per_atom": 170, "magnetic_order": "antiferromagnetic"}, "notes_on_the_results": {"notes": ["The remaining notes are on the crystal's structure and ground state.", "A non-collinear magnetic order, of which none was calculated, is likely to be lower.", "In its magnetic order, a distortion shifts atoms by up to 0.01 Å, which is averaged out in the structure that is given."]}, "run_times": {"this_property": ["Our DFT code, r²SCAN single point with Bader charges (22 atoms, 512 k-points, spin-polarised): 6.2 min on 16 vCPUs (AMD EPYC)."]}}